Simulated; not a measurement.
{"formula": "LaAlO3", "space_group": "R-3c", "property": "a dopant's or impurity's charge states, levels and formation energy", "of": {"defect": "Ru on Al's site"}, "series": ["Guests on Al's site in LaAlO3 (R-3c)", "Ru on Al's site in different crystals"], "results": {"r²SCAN": {"method": {"name": "r²SCAN supercell at one k-point, searched from several starting structures in PBEsol, corrected for its size, and set against HSE06's band edges", "program": "VASP 6.6.1 for the supercells and the alignment of the band edges, and our DFT code for the host's permittivities, gap in HSE06 and competing phases, with our own scripts for the search, the relaxations and the size correction", "known_error": "As it's run here, against 33 measured levels of 4d and 5d metals on a site (21 in Si or Ge), this method was 0.18 eV off on average, or 14% of the gap (35% at worst), and mostly too high, where guessing mid-gap is 26% off. Any that it didn't find in the gap (5) count as at its edge. That passed our mark. The tests of the method as it's run here weren't blind: the calculation, and our rules for which values count, were refined after results on those cases had been seen, though nothing was fitted to them. Formation energies were checked only for 8 interstitial 3d metals in Si, and were 0.43 eV (16%) from measured ones on average, and mostly too low.", "formation_energies": "They are VASP's, all lowered by 0.21 eV, which is our DFT code's difference from it on single points at a charge of +1, each with its own elements. That is because VASP's PAW files here are lighter."}, "values": {"host_band_gap_in_HSE06_eV": 5.32, "stable_charges": [3, 2, 1, 0, -1], "transition_levels": [{"charges": "+3/+2", "above_valence_band_eV": 0.39, "below_conduction_band_eV": 4.93}, {"charges": "+2/+1", "above_valence_band_eV": 2.15, "below_conduction_band_eV": 3.17}, {"charges": "+1/0", "above_valence_band_eV": 2.75, "below_conduction_band_eV": 2.57}, {"charges": "0/-1", "above_valence_band_eV": 3.42, "below_conduction_band_eV": 1.9}], "formation_energy_with_fermi_level_at_valence_band_top_eV": {"+3": 1.47, "+2": 1.85, "+1": 4.0, "0": 6.75, "-1": 10.18}, "formation_energy_with_fermi_level_in_mid_gap_eV": 6.66, "growth_for_these_energies": {"chemical_potentials_from_elements_at_0_K_eV": {"Ru": 0.0, "Al": 0.0}}, "unpaired_electrons": {"+3": 2, "+2": 3, "+1": 2, "0": 1, "-1": 0}, "capture_of_a_carrier": {"charge_before": 0, "captures": "hole", "zero_phonon_line_eV": 2.75, "relaxation_energy_eV": 0.83, "mean_phonon_energy_meV": 79, "huang_rhys_factor": 10.4, "classical_barrier_to_nonradiative_capture_eV": 1.12, "emission_peak_if_radiative_eV": 1.93, "emission_width_at_300_K_eV": 0.63}}, "bader_charges": {"method": "Bader's partition of r²SCAN's density in our DFT code, on VASP's structures and spins, in units of e. They are usually much smaller than formal charges.", "by_the_cell's_charge": {"+3": {"guest": 2.2, "atom_that_it_replaces": 2.6, "nearest_neighbours": [{"element": "O", "count": 6, "mean_charge": -1.24, "in_the_perfect_crystal": -1.58}]}, "+2": {"guest": 2.13, "atom_that_it_replaces": 2.6, "nearest_neighbours": [{"element": "O", "count": 6, "mean_charge": -1.29, "in_the_perfect_crystal": -1.58}]}, "+1": {"guest": 1.85, "atom_that_it_replaces": 2.6, "nearest_neighbours": [{"element": "O", "count": 6, "mean_charge": -1.35, "in_the_perfect_crystal": -1.58}]}, "0": {"guest": 1.52, "atom_that_it_replaces": 2.6, "nearest_neighbours": [{"element": "O", "count": 6, "mean_charge": -1.4, "in_the_perfect_crystal": -1.58}]}, "−1": {"guest": 1.17, "atom_that_it_replaces": 2.6, "nearest_neighbours": [{"element": "O", "count": 6, "mean_charge": -1.43, "in_the_perfect_crystal": -1.58}]}}}, "second_code": {"method": "Our DFT code repeated the stable states in r²SCAN as single points on VASP's structures and spins, with its own PAW files and its own energies of the elements. It then searched each for a lower electronic state, with the spin free and the atoms held. The structures, the band edges, any change in a larger supercell and any hydrogen-like estimate are taken from the first calculation, so those aren't checked.", "levels_above_valence_band": {"(+3/+2)": {"VASP_eV": 0.39, "dft_eV": 0.42, "difference_as_percent_of_the_gap": 0.5}, "(+2/+1)": {"VASP_eV": 2.15, "dft_eV": 2.17, "difference_as_percent_of_the_gap": 0.5}, "(+1/0)": {"VASP_eV": 2.75, "dft_eV": 2.78, "difference_as_percent_of_the_gap": 0.5}, "(0/−1)": {"VASP_eV": 3.42, "dft_eV": 3.45, "difference_as_percent_of_the_gap": 0.6}}, "formation_energy_from_the_elements_in_mid_gap": {"VASP_eV": 6.87, "dft_eV": 6.66, "difference_as_percent": -3.0}, "search_by_charge": {"+3": "It found no state more than 0.05 eV lower.", "+2": "It found no state more than 0.05 eV lower.", "+1": "It found no state more than 0.05 eV lower.", "0": "It found no state more than 0.05 eV lower.", "−1": "It found no state more than 0.05 eV lower."}}, "g0w0": {"method": "Our DFT code ran G₀W₀ from r²SCAN, without spin–orbit coupling, on the host's own cell, with a k-mesh of 3×3×3, and on the defect's closed shells, with the supercell's 80 sites and one k-point. A closed shell's quasiparticle gives the level with the atoms held, and our own code corrects that for the cell's size, taking its charge as a point. VASP's energy of the relaxation that follows is added where an electron leaves, and subtracted where one arrives. A level that takes several electrons at once is the mean of its steps. These levels weren't converged in the cell's size or checked against measurements, and a d or f level can depend strongly on the functional from which G₀W₀ starts.", "host's_gap_eV": 5.89, "levels": {"(0/−1)": {"r²SCAN's_level_as_percent_of_HSE06's_gap": 64, "G₀W₀'s_level_above_its_valence_band_eV": 3.74, "as_percent_of_its_gap": 64, "steps": [{"from_charge": -1, "to_charge": 0, "G₀W₀'s_level_with_the_atoms_held_eV": 2.88, "r²SCAN's_relaxation_energy_eV": 0.86}]}}}}, "HSE06": {"method": {"name": "HSE06 supercell at one k-point, with the atoms relaxed from where r²SCAN left them after a search in PBEsol, and also from where the other hybrid did, and corrected for its size", "program": "Our DFT code, after the semilocal runs in VASP 6.6.1, with our own scripts for the search, the relaxations and the size correction", "known_error": "As it's run here, against 33 measured levels of 4d and 5d metals on a site (21 in Si or Ge), this method was 0.12 eV off on average, or 10% of the gap (32% at worst), and mostly too high, where guessing mid-gap is 26% off. Any that it didn't find in the gap (6) count as at its edge. That passed our mark. The tests of the method as it's run here weren't blind: the calculation, and our rules for which values count, were refined after results on those cases had been seen, though nothing was fitted to them."}, "values": {"host_band_gap_eV": 5.48, "stable_charges": [2, 1, 0, -1], "transition_levels": [{"charges": "+2/+1", "above_valence_band_eV": 1.75, "below_conduction_band_eV": 3.73}, {"charges": "+1/0", "above_valence_band_eV": 2.59, "below_conduction_band_eV": 2.89}, {"charges": "0/-1", "above_valence_band_eV": 3.4, "below_conduction_band_eV": 2.08}], "capture_of_a_carrier": {"charge_before": 1, "captures": "electron", "zero_phonon_line_eV": 2.89, "relaxation_energy_eV": 0.94, "mean_phonon_energy_meV": 83, "huang_rhys_factor": 11.3, "classical_barrier_to_nonradiative_capture_eV": 1.01, "emission_peak_if_radiative_eV": 1.95, "emission_width_at_300_K_eV": 0.69}}}, "DD-RSH-CAM": {"method": {"name": "DD-RSH-CAM supercell at one k-point, with the atoms relaxed from where r²SCAN left them after a search in PBEsol, and also from where the other hybrid did, and corrected for its size", "program": "Our DFT code, after the semilocal runs in VASP 6.6.1, with our own scripts for the search, the relaxations and the size correction", "known_error": "As it's run here, against 31 measured levels of 4d and 5d metals on a site (21 in Si or Ge), this method was 0.17 eV off on average, or 13% of the gap (32% at worst), and mostly too high, where guessing mid-gap is 25% off. Any that it didn't find in the gap (6) count as at its edge. That passed our mark. It gave no value for 2 more. The tests of the method as it's run here weren't blind: the calculation, and our rules for which values count, were refined after results on those cases had been seen, though nothing was fitted to them."}, "values": {"host_band_gap_eV": 6.42, "stable_charges": [2, 1, 0, -1], "further_charges_may_be_stable": true, "transition_levels": [{"charges": "+2/+1", "above_valence_band_eV": 2.32, "below_conduction_band_eV": 4.1}, {"charges": "+1/0", "above_valence_band_eV": 3.2, "below_conduction_band_eV": 3.22}, {"charges": "0/-1", "above_valence_band_eV": 4.09, "below_conduction_band_eV": 2.33}], "capture_of_a_carrier": {"charge_before": 1, "captures": "electron", "zero_phonon_line_eV": 3.22, "relaxation_energy_eV": 1.0, "mean_phonon_energy_meV": 87, "huang_rhys_factor": 11.6, "classical_barrier_to_nonradiative_capture_eV": 1.23, "emission_peak_if_radiative_eV": 2.22, "emission_width_at_300_K_eV": 0.72}}}}, "agreement": "The functionals r²SCAN, HSE06 and DD-RSH-CAM agree that this defect can turn positive (a donor level) or negative (an acceptor level), but not on its charges: in r²SCAN it is stable at a charge of +3, +2, +1, 0 and −1; in HSE06 and DD-RSH-CAM at +2, +1, 0 and −1. A level counts here however deep it is, and needn't dope the crystal. In DD-RSH-CAM a state at a disputed charge isn't counted, so that difference may not be real. Further charges may be stable in DD-RSH-CAM. Of the levels that can be compared, (+2/+1) differs most: r²SCAN, HSE06 and DD-RSH-CAM put it 40%, 32% and 36% of the way up their gaps, and differ by 8% of the gap. These results aren't independent: the hybrids start from r²SCAN's structures and spins, or from each other's, and try no other charge, and r²SCAN takes HSE06's band edges.", "formation_energy_from_the_elements_in_mid_gap": {"about": "The guest comes from its element at 0 K, and any atom that it replaces returns to its own, so no compound limits their chemical potentials. The Fermi level is in the middle of HSE06's gap, and each method has its own lowest charge there. The elements have r²SCAN's structures and magnetic orders in each method, but for weak moments and moves worth under 0.05 eV, and any change that r²SCAN found in a larger supercell is added in each. Unless it's noted otherwise, the r²SCAN and rev-vdW-DF2 values are VASP's, shifted by our DFT code's difference from it on single points in r²SCAN. The HSE06 value comes from the same code and supercells as its levels, with no dispersion forces. The rev-vdW-DF2 value comes from single points in VASP on r²SCAN's structures and spins, at each charge within 0.5 eV of the lowest in r²SCAN. HSE06's and rev-vdW-DF2's formation energies haven't been checked against measurements. The charge in mid-gap is +1 in r²SCAN, 0 in HSE06, 0 in rev-vdW-DF2. HSE06's value rests on elemental Ru, and a hybrid is poorly suited to a metal with partly filled d bands. The shift of VASP's values is 0.21 eV downwards.", "r²SCAN": {"program": "VASP, shifted towards our DFT code", "charge": 1, "energy_eV": 6.66}, "HSE06": {"program": "our DFT code", "charge": 0, "energy_eV": 6.16, "by_charge_with_fermi_level_at_valence_band_top_eV": {"+2": 1.82, "+1": 3.57, "0": 6.16, "−1": 9.56}}, "rev-vdW-DF2": {"program": "VASP, shifted towards our DFT code", "charge": 0, "energy_eV": 6.84}, "agreement": {"on_the_sign": "they agree", "spread_eV": 0.68, "spread_as_percent_of_the_mean_size": 10}}, "explaining_quantities": {"about": "These are for the first supercell, and the charges that came out stable, except those whose energy is only an estimate. Each functional relaxes from the last one's structure, and stops once it's predicted to gain under 8 meV more (16 in r²SCAN, after its first step), so distances may be a few hundredths of an Å off its own minimum, or still the last one's. One k-point can split bonds that should be equal, by as much as 6% for a soft centre in a narrow gap, and so a splitting of that size doesn't show a real distortion. A guest's move off its site may be false too. Orbitals are Kohn–Sham ones at the supercell's one k-point, which misses the band edges, and count from that functional's own valence-band top with no correction for the cell's charge, so they aren't transition levels. The nearest atoms needn't all be bonded.", "host_band_edges_on_r²SCAN's_structure_with_the_mean_potentials_aligned": {"r²SCAN": {"valence_band_top_eV": 0.0, "conduction_band_bottom_eV": 4.39}, "HSE06": {"valence_band_top_eV": -0.78, "conduction_band_bottom_eV": 4.54}}, "host_static_permittivity_in_r²SCAN_principal_values": [26.1, 26.1, 29.2], "r²SCAN": {"moments_and_shares": "within VASP's atomic spheres", "nearest_atoms_of_the_replaced_atom_Å": {"O": [1.9, 1.9, 1.9, 1.9, 1.9, 1.9]}, "by_charge": {"+3": {"nearest_atoms_Å": {"O": [1.91, 1.91, 1.91, 1.91, 1.92, 1.92]}, "guest_off_its_site_Å": 0.0, "largest_move_of_a_host_atom_Å": 0.12, "the_cell's_moment_μB": 2, "moment_on_the_guest_μB": 1.52, "highest_filled_orbital": {"eV": -0.13, "percent_on_the_guest": 0}, "lowest_empty_orbital": {"eV": -0.05, "percent_on_the_guest": 34}}, "+2": {"nearest_atoms_Å": {"O": [1.93, 1.93, 1.93, 1.93, 1.93, 1.93]}, "guest_off_its_site_Å": 0.0, "largest_move_of_a_host_atom_Å": 0.12, "the_cell's_moment_μB": 3, "moment_on_the_guest_μB": 1.98, "highest_filled_orbital": {"eV": 0.01, "percent_on_the_guest": 35}, "lowest_empty_orbital": {"eV": 1.63, "percent_on_the_guest": 69}}, "+1": {"nearest_atoms_Å": {"O": [1.96, 1.96, 1.97, 1.97, 1.99, 1.99]}, "guest_off_its_site_Å": 0.0, "largest_move_of_a_host_atom_Å": 0.13, "the_cell's_moment_μB": 2, "moment_on_the_guest_μB": 1.44, "highest_filled_orbital": {"eV": 1.51, "percent_on_the_guest": 69}, "lowest_empty_orbital": {"eV": 2.06, "percent_on_the_guest": 73}}, "0": {"nearest_atoms_Å": {"O": [2.0, 2.0, 2.0, 2.0, 2.05, 2.05]}, "guest_off_its_site_Å": 0.0, "largest_move_of_a_host_atom_Å": 0.18, "the_cell's_moment_μB": 1, "moment_on_the_guest_μB": 0.79, "highest_filled_orbital": {"eV": 2.03, "percent_on_the_guest": 74}, "lowest_empty_orbital": {"eV": 2.69, "percent_on_the_guest": 76}}, "-1": {"nearest_atoms_Å": {"O": [2.05, 2.05, 2.05, 2.05, 2.05, 2.05]}, "guest_off_its_site_Å": 0.0, "largest_move_of_a_host_atom_Å": 0.18, "the_cell's_moment_μB": 0, "highest_filled_orbital": {"eV": 2.53, "percent_on_the_guest": 77}, "lowest_empty_orbital": {"eV": 4.82, "percent_on_the_guest": 0}}}}, "HSE06": {"moments_and_shares": "Hirshfeld's and Voronoi's, in our DFT code", "nearest_atoms_of_the_replaced_atom_Å": {"O": [1.9, 1.9, 1.91, 1.91, 1.91, 1.91]}, "by_charge": {"+2": {"nearest_atoms_Å": {"O": [1.91, 1.92, 1.91, 1.92, 1.92, 1.92]}, "guest_off_its_site_Å": 0.0, "largest_move_of_a_host_atom_Å": 0.11, "the_cell's_moment_μB": 3, "moment_on_the_guest_μB": 1.94, "highest_filled_orbital": {"eV": -0.12, "percent_on_the_guest": 0}, "lowest_empty_orbital": {"eV": 2.69, "percent_on_the_guest": 58}}, "+1": {"nearest_atoms_Å": {"O": [1.92, 1.92, 1.98, 1.98, 1.98, 1.98]}, "guest_off_its_site_Å": 0.0, "largest_move_of_a_host_atom_Å": 0.13, "the_cell's_moment_μB": 2, "moment_on_the_guest_μB": 1.41, "highest_filled_orbital": {"eV": 1.25, "percent_on_the_guest": 55}, "lowest_empty_orbital": {"eV": 3.44, "percent_on_the_guest": 62}}, "0": {"nearest_atoms_Å": {"O": [1.99, 1.99, 1.99, 1.99, 2.04, 2.04]}, "guest_off_its_site_Å": 0.0, "largest_move_of_a_host_atom_Å": 0.17, "the_cell's_moment_μB": 1, "moment_on_the_guest_μB": 0.76, "highest_filled_orbital": {"eV": 1.9, "percent_on_the_guest": 60}, "lowest_empty_orbital": {"eV": 4.17, "percent_on_the_guest": 65}}, "-1": {"nearest_atoms_Å": {"O": [2.06, 2.06, 2.06, 2.06, 2.06, 2.06]}, "guest_off_its_site_Å": 0.0, "largest_move_of_a_host_atom_Å": 0.19, "the_cell's_moment_μB": 0, "highest_filled_orbital": {"eV": 2.48, "percent_on_the_guest": 65}, "lowest_empty_orbital": {"eV": 6.0, "percent_on_the_guest": 0}}}}, "DD-RSH-CAM": {"moments_and_shares": "Hirshfeld's and Voronoi's, in our DFT code", "nearest_atoms_of_the_replaced_atom_Å": {"O": [1.9, 1.9, 1.9, 1.9, 1.91, 1.91]}, "by_charge": {"+3": {"is_settled": false, "nearest_atoms_Å": {"O": [1.9, 1.9, 1.91, 1.91, 1.91, 1.91]}, "guest_off_its_site_Å": 0.0, "largest_move_of_a_host_atom_Å": 0.18, "the_cell's_moment_μB": 2, "moment_on_the_guest_μB": 2.07, "highest_filled_orbital": {"eV": -0.14, "percent_on_the_guest": 0}, "lowest_empty_orbital": {"eV": 2.57, "percent_on_the_guest": 0}}, "+2": {"nearest_atoms_Å": {"O": [1.9, 1.91, 1.91, 1.91, 1.91, 1.91]}, "guest_off_its_site_Å": 0.0, "largest_move_of_a_host_atom_Å": 0.1, "the_cell's_moment_μB": 3, "moment_on_the_guest_μB": 2.06, "highest_filled_orbital": {"eV": -0.12, "percent_on_the_guest": 0}, "lowest_empty_orbital": {"eV": 4.01, "percent_on_the_guest": 60}}, "+1": {"nearest_atoms_Å": {"O": [1.91, 1.91, 1.97, 1.97, 1.97, 1.97]}, "guest_off_its_site_Å": 0.0, "largest_move_of_a_host_atom_Å": 0.13, "the_cell's_moment_μB": 2, "moment_on_the_guest_μB": 1.48, "highest_filled_orbital": {"eV": 1.1, "percent_on_the_guest": 53}, "lowest_empty_orbital": {"eV": 4.79, "percent_on_the_guest": 63}}, "0": {"nearest_atoms_Å": {"O": [1.99, 1.99, 1.99, 1.99, 2.03, 2.04]}, "guest_off_its_site_Å": 0.0, "largest_move_of_a_host_atom_Å": 0.16, "the_cell's_moment_μB": 1, "moment_on_the_guest_μB": 0.79, "highest_filled_orbital": {"eV": 1.79, "percent_on_the_guest": 59}, "lowest_empty_orbital": {"eV": 5.59, "percent_on_the_guest": 65}}, "-1": {"nearest_atoms_Å": {"O": [2.06, 2.06, 2.06, 2.06, 2.06, 2.06]}, "guest_off_its_site_Å": 0.0, "largest_move_of_a_host_atom_Å": 0.19, "the_cell's_moment_μB": 0, "highest_filled_orbital": {"eV": 2.48, "percent_on_the_guest": 66}, "lowest_empty_orbital": {"eV": 7.04, "percent_on_the_guest": 0}}}}}, "structure": {"host": {"relaxed_in": "r²SCAN", "relaxed_by": "our DFT code", "cell": {"a": 5.369, "c": 13.111}, "sites": [["La", "6a", 0, 0, 0.25], ["Al", "6b", 0, 0, 0], ["O", "18e", 0.47, 0, 0.25]], "starting_structure": "a measured one from the Crystallography Open Database"}, "defect_in_r²SCAN": {"supercell_vectors_Å": [[-5.369, 3.1, 8.74], [-5.369, -3.1, -8.74], [0.0, -6.199, 8.74]], "the_16_nearest_atoms_from_the_guest_by_charge_Å": {"+3": [["O", -1.24, 0.96, -1.09], ["O", 1.24, -0.96, 1.09], ["O", -1.44, -0.56, 1.13], ["O", 1.43, 0.57, -1.14], ["O", -0.23, -1.55, -1.11], ["O", 0.23, 1.55, 1.1], ["La", 0.0, 0.01, 3.36], ["La", 0.0, -0.01, -3.37], ["La", 2.77, -1.61, -1.12], ["La", -2.79, -1.6, -1.12], ["La", -2.78, 1.61, 1.12], ["La", 2.79, 1.6, 1.12], ["La", -0.02, -3.21, 1.12], ["La", 0.02, 3.22, -1.12], ["Al", 0.0, -3.14, -2.22], ["Al", 0.0, 3.15, 2.22]], "+2": [["O", -1.25, 0.97, -1.1], ["O", -1.46, -0.57, 1.13], ["O", 1.25, -0.97, 1.1], ["O", 1.46, 0.57, -1.13], ["O", -0.24, -1.58, -1.09], ["O", 0.24, 1.58, 1.1], ["La", 0.0, 0.0, -3.35], ["La", 0.0, 0.0, 3.36], ["La", -0.01, -3.2, 1.12], ["La", 0.01, 3.2, -1.12], ["La", -2.77, 1.61, 1.12], ["La", 2.77, -1.61, -1.12], ["La", -2.78, -1.59, -1.12], ["La", 2.79, 1.59, 1.12], ["Al", -2.72, -1.57, 2.21], ["Al", -2.72, 1.57, -2.21]], "+1": [["O", -1.25, 1.02, -1.12], ["O", 1.25, -1.01, 1.13], ["O", -1.47, -0.57, 1.17], ["O", 1.47, 0.57, -1.17], ["O", -0.26, -1.62, -1.13], ["O", 0.26, 1.62, 1.13], ["La", 0.0, 0.0, -3.31], ["La", -0.01, 0.0, 3.32], ["La", -2.73, -1.57, -1.11], ["La", 2.73, 1.57, 1.11], ["La", -2.73, 1.59, 1.11], ["La", 2.73, -1.59, -1.11], ["La", 0.01, 3.17, -1.11], ["La", 0.0, -3.17, 1.11], ["Al", -2.71, 1.57, -2.21], ["Al", 2.71, -1.57, 2.21]], "0": [["O", -1.52, -0.57, 1.17], ["O", 1.52, 0.57, -1.17], ["O", -1.29, 1.05, -1.11], ["O", 1.29, -1.05, 1.11], ["O", -0.28, -1.67, -1.15], ["O", 0.28, 1.67, 1.15], ["La", 0.01, -0.01, -3.26], ["La", -0.01, 0.02, 3.26], ["La", -2.7, -1.56, -1.09], ["La", 2.7, 1.56, 1.09], ["La", 2.71, -1.58, -1.09], ["La", -2.71, 1.58, 1.09], ["La", 0.0, -3.15, 1.08], ["La", 0.01, 3.15, -1.09], ["Al", -2.71, -1.56, 2.2], ["Al", 2.71, -1.57, 2.21]], "-1": [["O", 1.58, 0.57, -1.17], ["O", -1.58, -0.57, 1.17], ["O", 1.3, -1.07, 1.16], ["O", 0.28, 1.66, 1.16], ["O", -1.3, 1.07, -1.16], ["O", -0.28, -1.66, -1.16], ["La", 0.0, 0.0, 3.19], ["La", 0.0, -0.01, -3.2], ["La", 2.67, 1.54, 1.07], ["La", -2.68, -1.54, -1.07], ["La", 2.68, -1.55, -1.07], ["La", 0.0, -3.09, 1.07], ["La", -2.68, 1.55, 1.07], ["La", 0.0, 3.09, -1.07], ["Al", -2.71, -1.56, 2.21], ["Al", 2.71, 1.57, -2.21]]}}}, "notes": {"on all the methods": ["Charges from +3 to −3 were calculated, in a supercell of 80 atoms whose images lie 10.7 Å apart. There, at one mean-value k-point, away from Γ, VASP relaxed 46 defect structures with PBEsol, and then, with r²SCAN, the best at each charge that the defect held. A relaxation stops, often at its first step in the second functional, once it is predicted to gain under 4 meV more in the first or 8 meV in the second (16 after its first step), and that gain is counted. One that runs out of steps may have up to 50 meV left. The size correction (after Kumagai and Oba) uses a static permittivity of 26 to 29 by axis. Of the structures in PBEsol, 20 began from random distortions, at charges of +3, +2, +1, 0 and −1. Where PBEsol left other forms near the best there, the lowest few were relaxed in r²SCAN too. That stage found no clearly lower state that is counted.", "With r²SCAN, VASP also ran the states that are stable or nearly so in a larger supercell, of 200 atoms whose images lie 14.2 Å apart, but at a charge of +3, a carrier that was held in the first cell didn't stay localised there by our test, which can be too strict. So they all keep the first cell's energies, of which that state's is less sure than usual.", "Only the nearest neighbours are listed, so longer bonds may be left out.", "Every value leaves out spin–orbit coupling, which in r²SCAN hardly changes the host's gap.", "The host was relaxed with its symmetry kept. On a coarser k-mesh that both codes took, VASP's gap with the supercell's PAW files differs from our DFT code's in HSE06 by +0.005 eV (+0.1%), and in DD-RSH-CAM by +0.012 eV (+0.2%).", "DD-RSH-CAM's share of exact exchange comes from the electronic permittivity in r²SCAN, and wasn't made self-consistent. Fitted to the screening in the random-phase approximation on r²SCAN's bands, its inverse range is 1.53 Å⁻¹.", "The search can still miss a lower structure. In 91 settled defects of a random sample, twelve further random starting structures at each charge that they held lowered the least energy at some Fermi level by over 0.1 eV in 11, in r²SCAN's first supercell. The median of those falls was 0.4 eV (17% of the gap), and the largest 1.9 eV. Counting unstable charges too, 27 of 424 states fell by over 0.1 eV. This record's values include no such further random structures.", "To scale any error here, 0.1 eV is 1.9% of this crystal's gap in HSE06. The tests and other runs of ours that the methods' notes cite mostly used earlier builds of the programs."], "on r²SCAN": ["Aligned by the mean electrostatic potential, HSE06's valence-band top lies 0.78 eV below r²SCAN's, and its conduction-band bottom 0.14 eV above r²SCAN's, whose gap is 4.39 eV with the supercell's settings. Unless it is said below, a deep level stays put while those edges move, so its depth changes by that edge's shift.", "At a charge of −1, it has 6 O at 2.05 Å, where Al had 6 O at 1.90 Å. At a charge of 0, with one unpaired electron and 80% of the atoms' spin on one Ru, it has 6 O at 2.00 to 2.05 Å, where Al had 6 O at 1.90 Å. At a charge of +1, with two unpaired electrons and 75% of the atoms' spin on one Ru, it has 6 O at 1.96 to 1.99 Å, where Al had 6 O at 1.90 Å. At a charge of +2, with three unpaired electrons and 70% of the atoms' spin on one Ru, it has 6 O at 1.93 Å, where Al had 6 O at 1.90 Å. At a charge of +3, with two unpaired electrons and 67% of the atoms' spin on one Ru, it has 6 O at 1.91 Å, where Al had 6 O at 1.90 Å.", "At a charge of 0 the defect can capture a hole from the valence-band top, which frees 2.75 eV. The atoms then move, by 1.7 amu^½ Å in mass-weighted distance, and give 0.83 eV to phonons, so the emission peaks at 1.93 eV. Of that relaxation, 0.39 eV is the correction for the cell's size, mostly for the ions' polarisation beyond it. The motion and its forces are only those within the cell. By the forces that set off that motion, the phonons' mean energy is 79 meV, and so the Huang–Rhys factor is 10. That makes the band 0.60 eV wide at half its height in the cold, and 0.63 eV at 300 K. The two states' parabolas cross 1.1 eV up, which is the classical barrier to capture without light. Any error in HSE06's gap passes into these energies. Stiff modes rule the phonons' mean energy, so the Huang–Rhys factor is a lower bound. This isn't the light of a transition within Ru's own d or f shells, which wasn't calculated. The hole is taken from its band's edge, though by this method it first traps itself in this crystal, by 0.36 eV, which would lower the zero-phonon line by as much. In our tests of an earlier version of this method in GaN, emission peaks were 0.15 to 0.9 eV too low, or 4 to 26% of its gap.", "At a charge of +1 at least one starting structure didn't settle, or moved atoms too far out for this cell, and is left out. Where Ru has a partly filled d or f shell, its levels are less sure, since r²SCAN misplaces such a shell. Much of the conduction-band bottom lies on La, whose 4f levels r²SCAN misplaces, so the defect's levels are less sure than usual.", "The level (+3/+2) lies inside r²SCAN's own valence band, and would leave the gap if it moved with that edge to HSE06's. By this method, the last hole at a charge of +3 is bound hardly more deeply, if at all, than one that traps itself in the perfect crystal, which gains 0.36 eV with its self-interaction avoided. So it may belong or pass to the host, and that charge may not be stable. HSE06 often makes so wide a gap too narrow, by a few tenths of an eV or, in the widest, by over 2 eV, so levels may lie further from one edge or both than is given, and one just inside the true gap may be missed. The edges' error also passes into the formation energies of charged states, and of those with a shallow or localised carrier.", "The formation energies count from the elements at 0 K, and not from a real growth, since a compound that limits that is held out so that predictions can be checked on it. So they don't tell how readily the defect forms, and may be below zero."], "on HSE06": ["Our DFT code then relaxed the perfect cell and six of the defect's structures in HSE06, on the same lattice. The perfect cell's atoms moved by up to 0.03 Å, which gained 0.03 eV, and the defect's structures were given the same moves beforehand. The valence-band top and the gap of 5.48 eV are HSE06's by our DFT code for the crystal's own cell, whose atoms were relaxed likewise, but on a k-mesh and with its symmetry kept. That widened the gap by 0.16 eV.", "At each structure's end our DFT code searched for a lower electronic state, with the net spin free. The atoms were held in that search, so it can miss a state that is lower only once they have moved. For the states that count it found none more than 0.03 eV lower.", "At a charge of +3 the defect was also relaxed from the structure and spin that it has in DD-RSH-CAM, which gave no clearly lower state that it holds tightly.", "As the Fermi level rises through the gap, the defect's charge goes from +2 to +1, then 0, then −1. (+2/+1) lies 1.75 eV above the valence-band top and 3.73 eV below the conduction-band bottom. (+1/0) lies 2.59 eV above the valence-band top and 2.89 eV below the conduction-band bottom. (0/−1) lies 3.40 eV above the valence-band top and 2.08 eV below the conduction-band bottom.", "Counting from the valence-band top, the study from r²SCAN's energies, in HSE06's gap of 5.32 eV on r²SCAN's structure, has (+3/+2) at 0.39 eV; (+2/+1) at 2.15 eV; (+1/0) at 2.75 eV; (0/−1) at 3.42 eV.", "At a charge of −1, it has 6 O at 2.06 Å, where Al had 6 O at 1.91 Å. At a charge of 0, with one unpaired electron and 74% of the atoms' spin on one Ru, it has 6 O at 1.99 to 2.04 Å, where Al had 6 O at 1.91 Å. At a charge of +1, with two unpaired electrons and 71% of the atoms' spin on one Ru, it has 6 O at 1.92 to 1.98 Å, where Al had 6 O at 1.91 Å. At a charge of +2, with three unpaired electrons and 65% of the atoms' spin on one Ru, it has 6 O at 1.92 Å, where Al had 6 O at 1.91 Å.", "The defect's own relaxation in HSE06 gained 0.15 eV at +3, 0.05 eV at +2, 0.07 eV at +1, 0.03 eV at 0 and 0.01 eV at −1.", "At a charge of +1 the defect can capture an electron from the conduction-band bottom, which frees 2.89 eV. The atoms then move, by 1.7 amu^½ Å in mass-weighted distance, and give 0.94 eV to phonons, so the emission peaks at 1.95 eV. Of that relaxation, 0.41 eV is the correction for the cell's size, mostly for the ions' polarisation beyond it. The motion and its forces are only those within the cell. By the forces that set off that motion, the phonons' mean energy is 83 meV, and so the Huang–Rhys factor is 11. That makes the band 0.66 eV wide at half its height in the cold, and 0.69 eV at 300 K. The two states' parabolas cross 1.0 eV up, which is the classical barrier to capture without light. Any error in HSE06's gap passes into these energies. Stiff modes rule the phonons' mean energy, so the Huang–Rhys factor is a lower bound. This isn't the light of a transition within Ru's own d or f shells, which wasn't calculated. This hybrid's light, as it's calculated here, wasn't checked against measurement.", "At a charge of +1 at least one starting structure didn't settle, or moved atoms too far out for this cell, and is left out. Where Ru has a partly filled d or f shell, its levels are less sure, since its starting structures and spins come from semilocal functionals, and a hybrid too can misplace such a shell. Much of the conduction-band bottom lies on La, whose 4f levels r²SCAN misplaces, so the defect's levels are less sure than usual.", "HSE06 often makes so wide a gap too narrow, by a few tenths of an eV or, in the widest, by over 2 eV, so levels may lie further from one edge or both than is given, and one just inside the true gap may be missed."], "on DD-RSH-CAM": ["Our DFT code then relaxed the perfect cell and six of the defect's structures in DD-RSH-CAM, on the same lattice. The perfect cell's atoms moved by up to 0.02 Å, which gained 0.02 eV, and the defect's structures were given the same moves beforehand. The valence-band top and the gap of 6.42 eV are DD-RSH-CAM's by our DFT code for the crystal's own cell, whose atoms were relaxed likewise, but on a k-mesh and with its symmetry kept. That widened the gap by 0.10 eV. DD-RSH-CAM's share of exact exchange falls from 100% at short range to 23% at long range, which is the inverse of the crystal's electronic permittivity, and is half way between at 0.3 Å.", "At a charge of +3 the last holes include some on the host's atoms, up to 4.3 Å from the guest. Their level of 0.58 eV is hardly deeper, if at all, than that of a hole in the perfect crystal, which we estimate at 0.81 eV. So that charge isn't counted. Whether a charge more positive than +2 is stable isn't known.", "At each structure's end our DFT code searched for a lower electronic state, with the net spin free. The atoms were held in that search, so it can miss a state that is lower only once they have moved. For the states that count it found none more than 0.03 eV lower.", "At a charge of +3 the defect was also relaxed from the structure and spin that it has in HSE06, which gave no clearly lower state that it holds tightly.", "As the Fermi level rises through the gap, the defect's charge seems to go from +3 to +2, then +1, then 0, then −1. (+3/+2) isn't settled, and came out 0.58 eV above the valence-band top and 5.84 eV below the conduction-band bottom. (+2/+1) lies 2.32 eV above the valence-band top and 4.10 eV below the conduction-band bottom. (+1/0) lies 3.20 eV above the valence-band top and 3.22 eV below the conduction-band bottom. (0/−1) lies 4.09 eV above the valence-band top and 2.33 eV below the conduction-band bottom.", "Counting from the valence-band top, the study from r²SCAN's energies, in HSE06's gap of 5.3 eV, has (+3/+2) at 0.39 eV; (+2/+1) at 2.15 eV; (+1/0) at 2.75 eV; (0/−1) at 3.42 eV. That puts (+3/+2) 4.93 eV, (+2/+1) 3.17 eV, (+1/0) 2.57 eV and (0/−1) 1.90 eV below HSE06's conduction-band bottom.", "At a charge of −1, it has 6 O at 2.06 Å, where Al had 6 O at 1.90 Å. At a charge of 0, with one unpaired electron and 78% of the atoms' spin on one Ru, it has 6 O at 1.99 to 2.04 Å, where Al had 6 O at 1.90 Å. At a charge of +1, with two unpaired electrons and 74% of the atoms' spin on one Ru, it has 6 O at 1.91 to 1.97 Å, where Al had 6 O at 1.90 Å. At a charge of +2, with three unpaired electrons and 69% of the atoms' spin on one Ru, it has 6 O at 1.91 Å, where Al had 6 O at 1.90 Å. At a charge of +3, with two unpaired electrons and 52% of the atoms' spin on one Ru, it has 6 O at 1.91 Å, where Al had 6 O at 1.90 Å.", "The defect's own relaxation in DD-RSH-CAM gained 0.57 eV at +3, 0.09 eV at +2, 0.10 eV at +1, 0.03 eV at 0 and 0.02 eV at −1.", "At a charge of +1 the defect can capture an electron from the conduction-band bottom, which frees 3.22 eV. The atoms then move, by 1.7 amu^½ Å in mass-weighted distance, and give 1.00 eV to phonons, so the emission peaks at 2.22 eV. Of that relaxation, 0.42 eV is the correction for the cell's size, mostly for the ions' polarisation beyond it. The motion and its forces are only those within the cell. By the forces that set off that motion, the phonons' mean energy is 87 meV, and so the Huang–Rhys factor is 12. That makes the band 0.69 eV wide at half its height in the cold, and 0.72 eV at 300 K. The two states' parabolas cross 1.2 eV up, which is the classical barrier to capture without light. Any error in DD-RSH-CAM's gap passes into these energies. Stiff modes rule the phonons' mean energy, so the Huang–Rhys factor is a lower bound. This isn't the light of a transition within Ru's own d or f shells, which wasn't calculated. This hybrid's light, as it's calculated here, wasn't checked against measurement.", "At a charge of +1 at least one starting structure didn't settle, or moved atoms too far out for this cell, and is left out. Where Ru has a partly filled d or f shell, its levels are less sure, since its starting structures and spins come from semilocal functionals, and a hybrid too can misplace such a shell. Much of the conduction-band bottom lies on La, whose 4f levels r²SCAN misplaces, so the defect's levels are less sure than usual.", "In our tests on oxides of Zn, Cd or main-group metals, DD-RSH-CAM's gap was usually wider than the measured one, in nine of them by 0.7 eV on average. So this gap may be too wide, and levels may lie nearer one edge or both than is given.", "The search can miss holes that are trapped on separate anions, and the hybrid was given a further start for them only where its notes say so, on one choice of atoms. So a state with several holes may lie lower than any here, by some tenths of an eV or more, which would move or add levels on the valence band's side.", "No charge more positive than +3 was calculated, though it may reach one, so a level may be missing, and the formation energy too high."]}, "run_times": ["HSE06 single point, with a search for lower states, in our DFT code, 2 runs (80 atoms): 240 to 1,598 s each on 8 vCPUs (AMD EPYC).", "HSE06 relaxation, with a search for lower states, in our DFT code, 7 runs (80 atoms): 300 to 3,853 s each on 8 vCPUs (AMD EPYC, Intel Xeon).", "HSE06 band edges of the host in our DFT code (10 atoms): 9 s on 16 vCPUs (AMD EPYC).", "HSE06 relaxation of the host's own cell in our DFT code (10 atoms): 35 s on 8 vCPUs (Intel Xeon).", "HSE06 band edges of the host in our DFT code (10 atoms): 36 s on 8 vCPUs (Intel Xeon).", "DD-RSH-CAM single point, with a search for lower states, in our DFT code, 2 runs (80 atoms): 349 to 5,869 s each on 8 vCPUs (AMD EPYC, Intel Xeon).", "DD-RSH-CAM relaxation, with a search for lower states, in our DFT code, 7 runs (80 atoms): 354 to 11,606 s each on 8 vCPUs (AMD EPYC, Intel Xeon).", "DD-RSH-CAM band edges of the host in our DFT code (10 atoms): 19 s on 16 vCPUs (AMD EPYC).", "DD-RSH-CAM relaxation of the host's own cell in our DFT code (10 atoms): 54 s on 8 vCPUs (Intel Xeon).", "DD-RSH-CAM band edges of the host in our DFT code (10 atoms): 38 s on 8 vCPUs (AMD EPYC).", "HSE06 single point of a reference in our DFT code, 2 runs (1 to 2 atoms): 11 to 45 s each on 8 vCPUs (AMD EPYC).", "r²SCAN single point, with a search for lower states, in our DFT code, 6 runs (80 atoms): 42 to 200 s each on 8 vCPUs (AMD EPYC).", "r²SCAN single point of a reference in our DFT code, 2 runs (1 to 2 atoms): 3 to 10 s each on 8 vCPUs (AMD EPYC).", "G₀W₀ of the host in our DFT code (10 atoms): 23 s on 16 vCPUs (Intel Xeon).", "G₀W₀ of a doped supercell in our DFT code (80 atoms): 64 s on 16 vCPUs (AMD EPYC)."]}